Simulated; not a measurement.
{"formula": "RbS3", "space_group": "P-1", "property": "band gap", "method": {"name": "HSE06, without phonons or spin–orbit coupling, but for the values that name the coupling", "program": "dft", "known_error": "In our tests on 150 semiconductors to which it gave 1 to 4 eV, HSE06 missed the measured gap by 0.3 eV on average, and was up to about 1 eV too narrow in ionic ones."}, "notes": ["HSE06's band edges were sought on its k-mesh, at points where the ground state's bands lie at or near their edges, and where its own levels pointed to a narrower gap. So a place that symmetry doesn't fix is usually taken from those bands, and is only rough.", "Coordinates of k are in the reciprocal axes of the conventional cell."], "caution": "The crystal's structure or ground state is in some doubt; see the notes after the results.", "structure": {"cell": {"a": 6.251, "b": 6.739, "c": 6.774, "alpha": 89.16, "beta": 117.64, "gamma": 106.23}, "sites": [["Rb", "2i", -0.0545, 0.2902, 0.23], ["S", "2i", -0.0597, 0.1826, 0.7296], ["S", "2i", 0.318, 0.2409, 0.8621], ["S", "2i", 0.4737, 0.4691, 0.7387]], "relaxed_in": "r²SCAN+rVV10", "starting_structure": "a calculated one from the Alexandria database"}, "values": {"band_gap_eV": 1.48, "gap_type": "indirect, but nearly direct", "valence_top_at": "near k = (0.2, 0.25, 0.05)", "conduction_bottom_at": "zone-boundary point k = (0.5, 0, 0)", "least_direct_gap_eV": 1.5, "least_direct_gap_at": "zone-boundary point k = (0.5, 0, 0)", "band_gap_with_spin_orbit_eV": 1.48}, "ground_state": {"method": "r²SCAN+rVV10", "program": "dft", "energy_above_hull_meV_per_atom": 38, "band_gap_eV": 1.09, "magnetic_order": "none"}, "notes_on_the_results": {"notes": ["Spin–orbit coupling doesn't change the gap in r²SCAN on this structure, and so is taken not to change HSE06's.", "The remaining notes are on the crystal's structure and ground state.", "The crystal's relaxation moved far from the starting structure.", "Another structure of this formula, one built by analogy with a form of CsS₃, in space group P-1 too but with its atoms arranged differently, lies 35 meV per atom below the crystal."]}, "run_times": {"this_property": ["HSE06 single point with band energies (8 atoms, 80 k-points, bands at 4 k-points): 8 s on 16 vCPUs (AMD EPYC).", "r²SCAN single point (8 atoms, 48 k-points): 5 s on 4 vCPUs (Intel Xeon).", "r²SCAN single point (8 atoms, 180 k-points): 3 s on 16 vCPUs (AMD EPYC).", "r²SCAN single point with band energies (8 atoms, 48 k-points, bands at 156 k-points): 3 s on 16 vCPUs (AMD EPYC).", "r²SCAN single point with band energies, 2 runs (8 atoms, 48 k-points): 5 s (bands at 15 k-points) and 17 s (bands at 61 k-points) on 4 vCPUs.", "r²SCAN+SOC single point with band energies (8 atoms, 48 k-points, with a search for the band edges over many further k-points): 8 s on 16 vCPUs (Intel Xeon).", "Together these used 7.7 vCPU-minutes.", "Of these, the runs added for a study of the band edges with spin–orbit coupling (methods run: r²SCAN, r²SCAN+SOC) used 5.5 vCPU-minutes.", "A calculation may also rest on runs that weren't added for it."]}}